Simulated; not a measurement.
{"formula": "Sr6AsN2I3", "space_group": "C2/m", "property": "relaxed structure and formation energy", "method": {"name": "r²SCAN+rVV10", "program": "dft"}, "notes": ["A learned potential took the relaxation's first steps, and DFT finished it. No distortion of lower symmetry was looked for, except any that an order of spins or orbitals brings, so the crystal may be unstable against one.", "The values with spin–orbit coupling rest on a further run, with no atom moved. All the others leave it out.", "The hull is built from a list of measured and predicted phases of these elements, in the same method. Most of those were relaxed by a learned potential and then loosely by DFT, which in a few left the potential's cell as it was.", "A label such as Sr1 counts that element's sites, in the structure's order.", "Our list of phases has no other structure of this formula, so none was compared.", "The gap in r²SCAN+rVV10 is typically 20 to 30% too narrow, by our tests."], "structure": {"cell": {"a": 7.232, "b": 12.523, "c": 8.145, "beta": 107.28}, "sites": [["Sr", "4i", 0.3093, 0, 0.823], ["Sr", "8j", 0.244, 0.1845, 0.179], ["As", "2a", 0, 0, 0], ["N", "4g", 0, 0.3331, 0], ["I", "2d", 0, 0.5, 0.5], ["I", "4h", 0, 0.1604, 0.5]], "relaxed_in": "r²SCAN+rVV10", "before_relaxation": {"source": "a calculated one from the Alexandria database", "space_group": "C2/m", "cell": {"a": 7.297, "b": 12.632, "c": 8.284, "beta": 107.13}, "sites": [["Sr", "4i", 0.3097, 0, 0.8236], ["Sr", "8j", 0.2438, 0.1846, 0.178], ["As", "2a", 0, 0, 0], ["N", "4g", 0, 0.3332, 0], ["I", "2d", 0, 0.5, 0.5], ["I", "4h", 0, 0.1612, 0.5]]}}, "values": {"formation_energy_eV_per_atom": -1.44, "energy_above_hull_meV_per_atom": 29, "cohesive_energy_eV_per_atom": 3.83, "band_gap_eV": 2.03, "gap_is_direct": true, "least_direct_gap_eV": 2.03, "density_g_per_cm3": 4.76, "volume_Å3_per_atom": 29.35, "magnetic_order": "none", "formation_energy_with_spin_orbit_eV_per_atom": -1.433, "band_gap_with_spin_orbit_eV": 2.02, "least_direct_gap_with_spin_orbit_eV": 2.02, "dimensions_of_bonding": 3, "is_polar": false, "nearest_neighbours_Å": {"Sr–N": 2.68, "Sr–As": 3.0, "Sr–I": 3.31}, "neighbours": {"Sr1": "2 N at 2.68 Å (103° apart), 1 As at 3.00 Å, 3 I (1 at 3.31 and 2 at 3.53 Å) and 1 Sr at 3.35 Å [SrN₂AsI₃ octahedron, angles 69 to 103°]", "Sr2": "2 N at 2.68 Å (102° apart), 1 As at 3.01 Å, 3 I (1 at 3.34, 1 at 3.57 and 1 at 3.58 Å) and 1 Sr at 3.37 Å [SrN₂AsI₃ octahedron, angles 71 to 102°]", "As": "6 Sr (2 at 3.00 and 4 at 3.01 Å)", "N": "6 Sr at 2.68 Å", "I1": "6 Sr (2 at 3.31 and 4 at 3.57 Å)", "I2": "6 Sr (2 at 3.34, 2 at 3.53 and 2 at 3.58 Å)"}, "lowest_mixture_of_other_formulas": [{"formula": "Sr2NI", "space_group": "R-3m", "share_of_atoms": 0.667, "formation_energy_eV_per_atom": -1.35, "structure_is_from": "the Materials Project"}, {"formula": "Sr2AsI", "space_group": "R-3m", "share_of_atoms": 0.333, "formation_energy_eV_per_atom": -1.707, "structure_is_by_analogy": true}], "energy_above_that_mixture_meV_per_atom": 29}, "notes_on_the_results": {"notes": ["Through its 1 As, 2 N and 3 I, each Sr shares edges with 12 Sr, and corners with 6 Sr (Sr–N/As/I–Sr 170 to 180°).", "The formation energy is relative to fcc Sr (ferromagnetic in r²SCAN+rVV10, unlike the real metal; the moments lower that metal by about 8 meV per Sr atom), grey As, N₂ molecules and solid I₂.", "No moments survive from a start with parallel spins.", "The band gap is direct, at the zone-boundary point k = (0, 1, 0). The conduction bands are as low at the zone-boundary point k = (0.5, 0.5, −0.5), to within 0.01 eV. Here k is in the reciprocal axes of the conventional cell."], "on_the_method": {"known_error": "On compounds with a large volume per atom in our tests, it missed measured formation enthalpies by 0.06 eV per atom and volumes by 1.7% on average. Its competing phases and elements may have used any of our builds. Put on one zero, their energies agreed within 0.13 meV per atom in nine of ten, but about one magnetic run in fifty ended in another state."}}, "run_times": {"relaxation_and_ground_state": ["The learned potential PET-MAD, first guess at the structure, which DFT may not use (12 atoms): 14 s on 4 vCPUs (Intel Xeon).", "r²SCAN+rVV10 single point, 2 runs (12 atoms): 12 s (3×3×3 k-mesh) and 22 s (24 k-points, spin-polarised) on 4 vCPUs (Intel Xeon).", "r²SCAN+rVV10 single point (12 atoms, 5×5×5 k-mesh): 5 s on 16 vCPUs (AMD EPYC).", "r²SCAN+rVV10 relaxation (12 atoms, 24 k-points, 5 steps): 12 s on 16 vCPUs (Intel Xeon).", "r²SCAN+rVV10 single point with band energies, 2 runs (12 atoms, 24 k-points): 12 s (bands at 39 k-points) and 18 s (bands at 78 k-points) on 16 vCPUs (Intel Xeon).", "r²SCAN+rVV10+SOC single point with band energies (12 atoms, 3×3×3 k-mesh, bands at 10 k-points): 8 s on 16 vCPUs (AMD EPYC).", "Together these used 18 vCPU-minutes."]}}